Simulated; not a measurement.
{"formula": "BaAg7F12", "space_group": "Im-3", "property": "magnetic ground state among collinear orders", "method": {"name": "r²SCAN", "program": "dft", "known_error": "On oxides and halides that come out as metals without a U in our tests, it told rightly whether a magnet has a net moment or is an antiferromagnet in 25 of 44, and gave moments to 32 of 38 that have no magnetic order. Its competing phases and elements may have used any of our builds. Put on one zero, their energies agreed within 0.13 meV per atom in nine of ten, but about one magnetic run in fifty ended in another state."}, "notes": ["The moments are spins alone, and a site's is that within a sphere whose radius is about 0.4 of its atom's shortest bond.", "A label such as Ag1 counts that element's sites, in the structure's order.", "Without a U, r²SCAN can turn an insulating oxide or halide with moments into a metal.", "r²SCAN can give a metal moments that are too large, or that the real one lacks, and can choose the wrong order."], "caution": "Some of these results are doubtful; see the notes after them.", "values": {"magnetic_order": "ferromagnetic", "kind_of_order_is_decided_in_this_method": true, "net_moment_μB_per_formula_unit": 3.0, "magnetisation_T": 0.11, "site_moments_μB": {"Ag1": 0.11, "Ag2": 0.39, "F": 0.1}, "spin_polarisation_at_fermi_level_percent": -97, "whole_band_gap_of_the_insulating_spin_eV": 1.92, "list_of_orders": [{"order": "parallel spins", "energy_meV_per_magnetic_atom": 0}, {"order": "spins opposed in 1/3 of the Ag2–Ag2 pairs at 4.25 Å (0.3 μB on Ag)", "energy_meV_per_magnetic_atom": 20}, {"order": "no moments", "energy_meV_per_magnetic_atom": 26}]}, "structure": {"cell": {"a": 8.509}, "sites": [["Ag", "6b", 0, 0.5, 0.5], ["Ag", "8c", 0.25, 0.25, 0.25], ["Ba", "2a", 0, 0, 0], ["F", "24g", 0, 0.1708, 0.2899]], "relaxed_in": "r²SCAN", "starting_structure": "a calculated one from the Open Quantum Materials Database"}, "ground_state": {"method": "r²SCAN", "program": "dft", "energy_above_hull_meV_per_atom": 22}, "notes_on_the_results": {"notes": ["By their coarse meshes of k-points, the list's energies can be several meV off.", "The polarisation is averaged over about 0.1 eV, and is negative since it favours the minority spin.", "The pairs that F bridges at over 140° are Ag–F–Ag at 4.25 Å (141°).", "This is the lowest state found from 17 collinear starts. The list's distances and energies, per magnetic atom, are from rougher runs with fewer k-points, on the structure relaxed from parallel spins. With the two compared states relaxed and with the full k-points, the best other state lies 12.2 meV per magnetic atom higher. The atoms that count as magnetic here are 4/7 of the Ag.", "The Ag ions lie on a symmetry axis and, by a rough count from the net moment, may have their d level partly filled. Uniform strains that split it led to no clearly lower state, but no run started from a Jahn–Teller distortion that alternates from ion to ion. So r²SCAN could have missed a gap that needs such a distortion, or an order of the orbitals or charges.", "The ground state's Fermi level lies about 0.6 eV below a gap of about 1.2 eV, with 3 holes between them for every 20 atoms. It is a half-metal, with its gap in the majority spin."]}}